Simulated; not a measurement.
{"material": "amorphous Sn₆₁Si₂₇In₁₂ oxide", "family": "amorphous oxide semiconductors", "design": {"base": "Sn", "second": "In", "second_percent": 12, "third": "Si", "third_percent": 27, "fourth": null, "fourth_percent": 0}, "nominal_atomic_percent": {"In": 4.08, "O": 65.99, "Si": 9.18, "Sn": 20.75}, "method": "The learned potential PET-MAD-S 1.6 cooled 6 melts of about 98 atoms (starting temperature 3500 to 4300 K) at 76 to 94 K/ps, with its pressure corrected to DFT's, to 45% of their starting temperature, and then to 300 K in a few ps. r²SCAN+rVV10 then relaxed each glass's atoms and volume at 0 K. Springs kept the hot anions from pairing. So fast a quench leaves more disorder than a real glass has, and the composition may really crystallise or unmix. VASP then calculated the cells in r²SCAN+rVV10 at one k-point, without spin. A cell counts as relaxed if no force is over 0.15 eV/Å. A learned potential proposes how the ions follow a strain or a field, and directions in which it slides are pinned. That can leave one cell's modulus a fifth too high. The moduli are Voigt's averages, an upper bound. Neighbours are counted within 1.32 times the cation's usual distance to its three nearest anions, and their means are over the cations. The mean bond length averages each kind of bond's median. The formation energy is from the elements' crystals and molecules, whose runs had their own cutoff and k-meshes, with no correction. The electrons' responses are plain r²SCAN's. ε∞ is from our DFT code, by perturbation theory on a 3×3×3 mesh, with the cells as VASP had relaxed them. The ions' part of κ is VASP's, with Born charges from a finite field at one k-point. The spectrum is VASP's, of independent electrons on a 3×3×3 mesh, with the empty bands raised by HSE06's shift. Tauc's line is fitted where α is 30,000 to 200,000 per cm, and no gap is given where it ends well below the cells' lowest transitions. The index is at 633 nm, from our DFT code's ε∞, with that spectrum's dispersion.", "check_against_measurements": {"summary": "Against measurements on dense films and bulk glasses of oxides and oxynitrides, this method's mean error, and its root-mean-square error in a change, were: density 1% low and 5% (45 cases); Young's modulus 18% low and 21% (29 cases); index 1% high and 3% (34 cases); dielectric constant κ 3% low and 37% (76 cases); Tauc gap 13% low and 23% (31 cases, and 1 with no value). Over amorphous materials of all sorts, they were 1% high and 2% for 50 bond lengths, and 1% high and 13% for 53 coordination numbers. No formation energy or thermal conductivity was compared. Those cases had ε∞ from VASP's finite field at one k-point, so the index and κ with our DFT code's ε∞ haven't been compared with measurements.", "properties": {"density": {"bar": "met", "least_change_taken_as_resolved": "12%"}, "Young's modulus": {"bar": "missed, with an error in a change of 21% (23% among films), against a bar of 11% and 64% for predicting no change", "least_change_taken_as_resolved": "26%"}, "refractive index": {"bar": "missed, with an error in a change of 4.1% among films, against a bar of 3.5% and 19% for predicting no change", "least_change_taken_as_resolved": "7%"}, "dielectric constant κ": {"bar": "missed, with an error in a change of 37% (45% among films), against a bar of 15% and 90% for predicting no change", "least_change_taken_as_resolved": "57%"}, "mean bond length": {"bar": "missed, with an error in a change of 2.7% among films, against a bar of 2% and 22% for predicting no change", "least_change_taken_as_resolved": "4%"}, "mean coordination number": {"bar": "missed, with an error in a change of 13% (15% among films), against a bar of 10% and 69% for predicting no change", "least_change_taken_as_resolved": "17%"}}}, "density_g_per_cm3": {"mean": 5.481, "standard_error": 0.066, "cells": 6}, "youngs_modulus_gpa": {"mean": 104.838, "standard_error": 4.443, "cells": 6}, "refractive_index": {"mean": 1.948, "standard_error": 0.01, "cells": 4}, "static_dielectric_constant": {"mean": 11.634, "standard_error": 0.696, "cells": 4}, "mean_coordination": {"mean": 5.289, "standard_error": 0.043, "cells": 6}, "mean_bond_length_angstrom": {"mean": 1.989, "standard_error": 0.003, "cells": 6}, "formation_energy_ev_per_atom": {"mean": -2.042, "standard_error": 0.008, "cells": 6}, "reuss_lower_bound_on_youngs_modulus_gpa": 96.172, "neighbours": {"In": {"O": {"number": 5.583, "median_distance_angstrom": 2.158}}, "O": {"In": {"number": 0.344, "median_distance_angstrom": 2.158}, "Si": {"number": 0.559, "median_distance_angstrom": 1.631}, "Sn": {"number": 1.823, "median_distance_angstrom": 2.067}}, "Si": {"O": {"number": 4.037, "median_distance_angstrom": 1.631}}, "Sn": {"O": {"number": 5.78, "median_distance_angstrom": 2.067}}}, "notes_on_the_results": {"remarks": ["HSE06's highest filled and lowest empty levels at Γ, which may be a defect's, lie 2.75, 2.82, 2.68, 2.90 eV apart in the cells. It puts the six levels on each side of the gap 1.16 eV further apart, on average, than r²SCAN does.", "No Tauc gap is given, since the fitted line ends below the cells' lowest transitions.", "The cells' own indices are 1.923, 1.944, 1.954, 1.972, and those cells' mean density is 5.473 g/cm³."]}, "run_times": ["r²SCAN response to a field in our DFT code, 4 runs (97 to 100 atoms): 25 to 38 s each on one H100."]}